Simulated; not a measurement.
{"material": "amorphous B₀.₆Si₀.₄O₁.₀₃N₀.₄₄ on 4H-SiC", "family": "amorphous insulators on GaN and silicon carbide", "design": {"channel": "4H-SiC", "host": "B", "guest": "Si", "share": 0.4, "nitrogen": 0.3}, "what": "one periodic stack of amorphous B₀.₆Si₀.₄O₁.₀₃N₀.₄₄ and 4H-SiC(0001), with two interfaces", "formula": "B30C120H24N26O58Si140", "method": "Quenched from the melt with the learned potential PET-MAD, and partly relaxed in r²SCAN with the channel's inner planes held. The barriers use this stack's line-up, HSE06 edges for the channel, and dielectric-dependent PBE0 edges for the vibrating glass. The channel is two mirrored halves, whose backs are capped with hydrogen and face each other across a gap.", "check_against_measurements": {"summary": "Barriers for holes were compared with 18 photoemission values from three groups, mostly of simple oxides on GaN. A change of insulator within one group's values was 0.63 eV off, against 1.03 eV for predicting no change, but among the metal oxides alone it was hardly better than predicting no change. Barriers for electrons failed the same check (1.6 eV off, no better than no change), and oxynitrides, the interface's own dipole and the other properties are unchecked.", "properties": {"barrier for holes": {"bar": "missed, with an error in a change of 0.63 eV, where 0.5 was allowed and predicting no change gives 1.03", "least_change_taken_as_resolved": "0.65 eV"}}, "failed": {"barrier for electrons": "an error in a change of 1.63 eV, against a bar of 0.50 and 1.60 for predicting no change"}}, "known_limit": "Against 12 measured cases on GaN and SiC, ten of this method's conduction edges were within about 0.8 eV, as often high as low. MgO's was about 3 eV too low, and that of an oxide of Al and Ti 1.5 eV too high. So a change in the barrier for electrons between insulators was no better than predicting none.", "caveats": ["By our own rule, a cell is partly crystallised if its cations' strongest Bragg peak is over half a perfect crystal's. Glassy ones have 0.15 to 0.4 of it, and some lie between.", "The hybrid's gaps of these glasses can miss those of real films by about 2 eV either way. Silica's is 9.9 eV against a measured 8.9 (Afanas'ev and Stesmans, 2000), and MgO's barriers on GaN are 2.3 eV for holes and 0.1 for electrons, against a measured 1.2 and 2.8 (Supardan and colleagues, 2019)."], "quench_ps": 13.8, "partly_crystallised": false, "strongest_bragg_peak_of_the_cations": 0.19, "barriers_ev": {"electrons": 3.67, "holes": 1.058}, "r2scan_gap_at_one_k_point_ev": 0.082, "largest_force_left_ev_angstrom": 0.019, "structure_from_learned_potential": {"lattice_angstrom": [[9.228, 5.328, 0.0], [-9.228, 5.328, 0.0], [0.0, 0.0, 46.569]], "sites_fractional": [["Si", 0.9951, 0.5018, 0.5899], ["Si", 0.1696, 0.8385, 0.5902], ["Si", 0.0048, 0.0048, 0.5865], ["Si", 0.1718, 0.3409, 0.5894], ["Si", 0.3357, 0.6694, 0.5854], ["Si", 0.3404, 0.173, 0.5874], ["Si", 0.5011, 0.503, 0.5858], ["Si", 0.6707, 0.8327, 0.5872], ["Si", 0.4991, 0.9964, 0.5887], ["Si", 0.6626, 0.3321, 0.5856], ["Si", 0.8352, 0.663, 0.5887], ["Si", 0.827, 0.1622, 0.5929], ["C", 0.165, 0.6686, 0.5762], ["C", 0.3342, 0.0019, 0.5754], ["C", 0.1719, 0.1733, 0.5753], ["C", 0.3333, 0.5022, 0.5732], ["C", 0.5042, 0.8342, 0.5735], ["C", 0.5005, 0.3371, 0.5727], ["C", 0.6713, 0.6673, 0.5748], ["C", 0.8353, 0.0036, 0.5754], ["C", 0.6663, 0.1648, 0.5759], ["C", 0.8324, 0.4984, 0.5741], ["C", 0.0012, 0.8336, 0.5759], ["C", 0.9976, 0.3328, 0.5787], ["Si", 0.1657, 0.6671, 0.5347], ["Si", 0.3332, 0.9999, 0.5346], ["Si", 0.1679, 0.1685, 0.5344], ["Si", 0.3329, 0.5001, 0.5335], ["Si", 0.5011, 0.8337, 0.5337], ["Si", 0.4998, 0.3338, 0.5331], ["Si", 0.6678, 0.6669, 0.5341], ["Si", 0.8333, 0.0014, 0.5346], ["Si", 0.667, 0.1656, 0.5348], ["Si", 0.8333, 0.4998, 0.534], ["Si", 0.0003, 0.833, 0.5346], ["Si", 0.9988, 0.3327, 0.5357], ["C", 0.1667, 0.5, 0.521], ["C", 0.3333, 0.8333, 0.521], ["C", 0.1667, 1.0, 0.521], ["C", 0.3333, 0.3333, 0.521], ["C", 0.5, 0.6667, 0.521], ["C", 0.5, 0.1667, 0.521], ["C", 0.6667, 0.5, 0.521], ["C", 0.8333, 0.8333, 0.521], ["C", 0.6667, 1.0, 0.521], ["C", 0.8333, 0.3333, 0.521], ["C", 0.0, 0.6667, 0.521], ["C", 0.0, 0.1667, 0.521], ["Si", 0.1667, 0.5, 0.4803], ["Si", 0.3333, 0.8333, 0.4803], ["Si", 0.1667, 1.0, 0.4803], ["Si", 0.3333, 0.3333, 0.4803], ["Si", 0.5, 0.6667, 0.4803], ["Si", 0.5, 0.1667, 0.4803], ["Si", 0.6667, 0.5, 0.4803], ["Si", 0.8333, 0.8333, 0.4803], ["Si", 0.6667, 1.0, 0.4803], ["Si", 0.8333, 0.3333, 0.4803], ["Si", 0.0, 0.6667, 0.4803], ["Si", 0.0, 0.1667, 0.4803], ["C", 0.1667, 0.6667, 0.4668], ["C", 0.3333, 0.0, 0.4668], ["C", 0.1667, 0.1667, 0.4668], ["C", 0.3333, 0.5, 0.4668], ["C", 0.5, 0.8333, 0.4668], ["C", 0.5, 0.3333, 0.4668], ["C", 0.6667, 0.6667, 0.4668], ["C", 0.8333, 0.0, 0.4668], ["C", 0.6667, 0.1667, 0.4668], ["C", 0.8333, 0.5, 0.4668], ["C", 0.0, 0.8333, 0.4668], ["C", 0.0, 0.3333, 0.4668], ["Si", 0.1667, 0.6667, 0.4263], ["Si", 0.3333, 0.0, 0.4263], ["Si", 0.1667, 0.1667, 0.4263], ["Si", 0.3333, 0.5, 0.4263], ["Si", 0.5, 0.8333, 0.4263], ["Si", 0.5, 0.3333, 0.4263], ["Si", 0.6667, 0.6667, 0.4263], ["Si", 0.8333, 0.0, 0.4263], ["Si", 0.6667, 0.1667, 0.4263], ["Si", 0.8333, 0.5, 0.4263], ["Si", 0.0, 0.8333, 0.4263], ["Si", 0.0, 0.3333, 0.4263], ["C", 1.0, 0.5, 0.4129], ["C", 0.1667, 0.8333, 0.4129], ["C", 0.0, 0.0, 0.4129], ["C", 0.1667, 0.3333, 0.4129], ["C", 0.3333, 0.6667, 0.4129], ["C", 0.3333, 0.1667, 0.4129], ["C", 0.5, 0.5, 0.4129], ["C", 0.6667, 0.8333, 0.4129], ["C", 0.5, 1.0, 0.4129], ["C", 0.6667, 0.3333, 0.4129], ["C", 0.8333, 0.6667, 0.4129], ["C", 0.8333, 0.1667, 0.4129], ["Si", 1.0, 0.5, 0.3722], ["Si", 0.1667, 0.8333, 0.3722], ["Si", 0.0, 0.0, 0.3722], ["Si", 0.1667, 0.3333, 0.3722], ["Si", 0.3333, 0.6667, 0.3722], ["Si", 0.3333, 0.1667, 0.3722], ["Si", 0.5, 0.5, 0.3722], ["Si", 0.6667, 0.8333, 0.3722], ["Si", 0.5, 1.0, 0.3722], ["Si", 0.6667, 0.3333, 0.3722], ["Si", 0.8333, 0.6667, 0.3722], ["Si", 0.8333, 0.1667, 0.3722], ["C", 0.1667, 0.6667, 0.3587], ["C", 0.3333, 0.0, 0.3587], ["C", 0.1667, 0.1667, 0.3587], ["C", 0.3333, 0.5, 0.3587], ["C", 0.5, 0.8333, 0.3587], ["C", 0.5, 0.3333, 0.3587], ["C", 0.6667, 0.6667, 0.3587], ["C", 0.8333, 0.0, 0.3587], ["C", 0.6667, 0.1667, 0.3587], ["C", 0.8333, 0.5, 0.3587], ["C", 0.0, 0.8333, 0.3587], ["C", 0.0, 0.3333, 0.3587], ["H", 0.1667, 0.6667, 0.3357], ["H", 0.3333, 0.0, 0.3357], ["H", 0.1667, 0.1667, 0.3357], ["H", 0.3333, 0.5, 0.3357], ["H", 0.5, 0.8333, 0.3357], ["H", 0.5, 0.3333, 0.3357], ["H", 0.6667, 0.6667, 0.3357], ["H", 0.8333, 0.0, 0.3357], ["H", 0.6667, 0.1667, 0.3357], ["H", 0.8333, 0.5, 0.3357], ["H", 0.0, 0.8333, 0.3357], ["H", 0.0, 0.3333, 0.3357], ["Si", 0.0012, 0.4983, 0.999], ["Si", 0.1736, 0.8346, 0.9993], ["Si", 0.0014, 0.999, 0.0063], ["Si", 0.1697, 0.3389, 0.0012], ["Si", 0.3471, 0.6703, 0.9979], ["Si", 0.3369, 0.1624, 0.9996], ["Si", 0.495, 0.4928, 0.0005], ["Si", 0.6674, 0.8351, 0.9996], ["Si", 0.5006, 0.0014, 0.0014], ["Si", 0.6703, 0.3357, 0.0011], ["Si", 0.8259, 0.6551, 0.9997], ["Si", 0.8397, 0.1715, 0.0005], ["C", 0.1722, 0.6665, 0.011], ["C", 0.3334, 0.999, 0.0151], ["C", 0.1694, 0.1674, 0.0121], ["C", 0.3353, 0.5014, 0.0146], ["C", 0.5038, 0.8362, 0.0137], ["C", 0.4999, 0.3301, 0.0137], ["C", 0.6642, 0.665, 0.0125], ["C", 0.8352, 0.0008, 0.013], ["C", 0.6704, 0.1676, 0.013], ["C", 0.837, 0.4997, 0.0147], ["C", 0.9989, 0.8287, 0.011], ["C", 0.003, 0.3347, 0.0144], ["Si", 0.1683, 0.6665, 0.0531], ["Si", 0.3336, 0.9998, 0.0547], ["Si", 0.1677, 0.1674, 0.0545], ["Si", 0.3337, 0.5011, 0.0545], ["Si", 0.4998, 0.833, 0.0541], ["Si", 0.4998, 0.3326, 0.0543], ["Si", 0.6654, 0.6658, 0.0538], ["Si", 0.8331, 0.0002, 0.0547], ["Si", 0.6674, 0.1673, 0.0541], ["Si", 0.8341, 0.4999, 0.0545], ["Si", 0.9997, 0.8317, 0.0542], ["Si", 0.0006, 0.3344, 0.0545], ["C", 0.1667, 0.5, 0.0675], ["C", 0.3333, 0.8333, 0.0675], ["C", 0.1667, 1.0, 0.0675], ["C", 0.3333, 0.3333, 0.0675], ["C", 0.5, 0.6667, 0.0675], ["C", 0.5, 0.1667, 0.0675], ["C", 0.6667, 0.5, 0.0675], ["C", 0.8333, 0.8333, 0.0675], ["C", 0.6667, 1.0, 0.0675], ["C", 0.8333, 0.3333, 0.0675], ["C", 0.0, 0.6667, 0.0675], ["C", 0.0, 0.1667, 0.0675], ["Si", 0.1667, 0.5, 0.1081], ["Si", 0.3333, 0.8333, 0.1081], ["Si", 0.1667, 1.0, 0.1081], ["Si", 0.3333, 0.3333, 0.1081], ["Si", 0.5, 0.6667, 0.1081], ["Si", 0.5, 0.1667, 0.1081], ["Si", 0.6667, 0.5, 0.1081], ["Si", 0.8333, 0.8333, 0.1081], ["Si", 0.6667, 1.0, 0.1081], ["Si", 0.8333, 0.3333, 0.1081], ["Si", 0.0, 0.6667, 0.1081], ["Si", 0.0, 0.1667, 0.1081], ["C", 0.1667, 0.6667, 0.1217], ["C", 0.3333, 0.0, 0.1217], ["C", 0.1667, 0.1667, 0.1217], ["C", 0.3333, 0.5, 0.1217], ["C", 0.5, 0.8333, 0.1217], ["C", 0.5, 0.3333, 0.1217], ["C", 0.6667, 0.6667, 0.1217], ["C", 0.8333, 0.0, 0.1217], ["C", 0.6667, 0.1667, 0.1217], ["C", 0.8333, 0.5, 0.1217], ["C", 0.0, 0.8333, 0.1217], ["C", 0.0, 0.3333, 0.1217], ["Si", 0.1667, 0.6667, 0.1622], ["Si", 0.3333, 0.0, 0.1622], ["Si", 0.1667, 0.1667, 0.1622], ["Si", 0.3333, 0.5, 0.1622], ["Si", 0.5, 0.8333, 0.1622], ["Si", 0.5, 0.3333, 0.1622], ["Si", 0.6667, 0.6667, 0.1622], ["Si", 0.8333, 0.0, 0.1622], ["Si", 0.6667, 0.1667, 0.1622], ["Si", 0.8333, 0.5, 0.1622], ["Si", 0.0, 0.8333, 0.1622], ["Si", 0.0, 0.3333, 0.1622], ["C", 1.0, 0.5, 0.1756], ["C", 0.1667, 0.8333, 0.1756], ["C", 0.0, 0.0, 0.1756], ["C", 0.1667, 0.3333, 0.1756], ["C", 0.3333, 0.6667, 0.1756], ["C", 0.3333, 0.1667, 0.1756], ["C", 0.5, 0.5, 0.1756], ["C", 0.6667, 0.8333, 0.1756], ["C", 0.5, 1.0, 0.1756], ["C", 0.6667, 0.3333, 0.1756], ["C", 0.8333, 0.6667, 0.1756], ["C", 0.8333, 0.1667, 0.1756], ["Si", 1.0, 0.5, 0.2163], ["Si", 0.1667, 0.8333, 0.2163], ["Si", 0.0, 0.0, 0.2163], ["Si", 0.1667, 0.3333, 0.2163], ["Si", 0.3333, 0.6667, 0.2163], ["Si", 0.3333, 0.1667, 0.2163], ["Si", 0.5, 0.5, 0.2163], ["Si", 0.6667, 0.8333, 0.2163], ["Si", 0.5, 1.0, 0.2163], ["Si", 0.6667, 0.3333, 0.2163], ["Si", 0.8333, 0.6667, 0.2163], ["Si", 0.8333, 0.1667, 0.2163], ["C", 0.1667, 0.6667, 0.2298], ["C", 0.3333, 0.0, 0.2298], ["C", 0.1667, 0.1667, 0.2298], ["C", 0.3333, 0.5, 0.2298], ["C", 0.5, 0.8333, 0.2298], ["C", 0.5, 0.3333, 0.2298], ["C", 0.6667, 0.6667, 0.2298], ["C", 0.8333, 0.0, 0.2298], ["C", 0.6667, 0.1667, 0.2298], ["C", 0.8333, 0.5, 0.2298], ["C", 0.0, 0.8333, 0.2298], ["C", 0.0, 0.3333, 0.2298], ["H", 0.1667, 0.6667, 0.2528], ["H", 0.3333, 0.0, 0.2528], ["H", 0.1667, 0.1667, 0.2528], ["H", 0.3333, 0.5, 0.2528], ["H", 0.5, 0.8333, 0.2528], ["H", 0.5, 0.3333, 0.2528], ["H", 0.6667, 0.6667, 0.2528], ["H", 0.8333, 0.0, 0.2528], ["H", 0.6667, 0.1667, 0.2528], ["H", 0.8333, 0.5, 0.2528], ["H", 0.0, 0.8333, 0.2528], ["H", 0.0, 0.3333, 0.2528], ["N", 0.9729, 0.3521, 0.9223], ["O", 0.5742, 0.7811, 0.7038], ["O", 0.4199, 0.3552, 0.7363], ["O", 0.7863, 0.2895, 0.7337], ["O", 0.7792, 0.3522, 0.7929], ["N", 0.4798, 0.9615, 0.6248], ["Si", 0.9593, 0.3657, 0.7346], ["N", 0.9828, 0.4634, 0.9632], ["N", 0.1131, 0.8639, 0.8965], ["O", 0.8406, 0.6421, 0.6241], ["B", 0.3916, 0.2511, 0.8711], ["O", 0.7752, 0.7463, 0.7455], ["O", 0.9653, 0.9822, 0.7727], ["N", 0.8008, 0.1246, 0.6303], ["B", 0.0164, 0.7253, 0.9095], ["Si", 0.7681, 0.9602, 0.6448], ["B", 0.8324, 0.6535, 0.7474], ["N", 0.7925, 0.9937, 0.722], ["B", 0.2508, 0.9908, 0.8948], ["N", 0.354, 0.6759, 0.6233], ["O", 0.2832, 0.6337, 0.7667], ["O", 0.672, 0.3538, 0.9664], ["B", 0.1256, 0.351, 0.7806], ["O", 0.1708, 0.8432, 0.6258], ["N", 0.3647, 0.9944, 0.9152], ["B", 0.9795, 0.2634, 0.899], ["O", 0.5831, 0.661, 0.8305], ["B", 0.6432, 0.5851, 0.8433], ["N", 0.9467, 0.9492, 0.8724], ["O", 0.3328, 0.9103, 0.7287], ["O", 0.6733, 0.8577, 0.9649], ["O", 0.5287, 0.0137, 0.879], ["B", 0.6056, 0.9987, 0.8576], ["O", 0.4883, 0.5084, 0.6209], ["O", 0.0666, 0.7503, 0.6779], ["O", 0.9677, 0.5097, 0.6251], ["O", 0.3849, 0.551, 0.6683], ["Si", 0.7105, 0.4596, 0.7945], ["O", 0.5396, 0.1544, 0.7477], ["N", 0.3126, 0.5513, 0.7202], ["O", 0.8625, 0.1858, 0.9654], ["B", 0.0069, 0.4965, 0.9319], ["Si", 0.3541, 0.59, 0.7945], ["O", 0.2516, 0.0656, 0.7586], ["O", 0.5223, 0.3219, 0.662], ["B", 0.7122, 0.4822, 0.9521], ["O", 0.3321, 0.1368, 0.9646], ["O", 0.2053, 0.3799, 0.6244], ["B", 0.4208, 0.8219, 0.6285], ["Si", 0.3349, 0.4874, 0.9512], ["B", 0.5296, 0.4089, 0.7166], ["O", 0.4818, 0.0016, 0.9667], ["N", 0.4349, 0.7505, 0.8135], ["O", 0.8949, 0.645, 0.7229], ["N", 0.6545, 0.5494, 0.872], ["B", 0.4141, 0.8556, 0.8], ["Si", 0.3414, 0.9976, 0.9508], ["O", 0.9976, 0.2556, 0.7159], ["O", 0.5209, 0.277, 0.8615], ["O", 0.5575, 0.3959, 0.7772], ["N", 0.6808, 0.493, 0.8275], ["Si", 0.124, 0.1007, 0.7582], ["B", 0.4717, 0.432, 0.762], ["B", 0.3474, 0.5764, 0.7495], ["B", 0.506, 0.2805, 0.6343], ["B", 0.4727, 0.9597, 0.9052], ["B", 0.9085, 0.3543, 0.7966], ["O", 0.8254, 0.5891, 0.7724], ["O", 0.5221, 0.8813, 0.92], ["B", 0.3191, 0.8654, 0.7012], ["O", 0.8812, 0.2186, 0.8775], ["N", 0.3882, 0.6629, 0.9614], ["N", 0.9998, 0.3605, 0.7711], ["O", 0.6031, 0.8701, 0.8538], ["O", 0.7054, 0.2284, 0.67], ["B", 0.2105, 0.5977, 0.7103], ["N", 0.6816, 0.9902, 0.6726], ["O", 0.0196, 0.0205, 0.621], ["N", 0.0965, 0.2314, 0.8976], ["N", 0.391, 0.9451, 0.7862], ["N", 0.6237, 0.3515, 0.7121], ["B", 0.7251, 0.1276, 0.6576], ["B", 0.5478, 0.7656, 0.834], ["B", 0.9395, 0.1138, 0.7175], ["O", 0.6838, 0.1131, 0.8398], ["O", 0.0467, 0.6194, 0.9178], ["O", 0.1944, 0.8562, 0.9645], ["B", 0.8818, 0.5554, 0.6389], ["O", 0.3722, 0.1966, 0.6222], ["Si", 0.6998, 0.6162, 0.9054], ["O", 0.318, 0.4891, 0.9172], ["O", 0.0308, 0.0522, 0.7253], ["N", 0.8358, 0.5134, 0.6693], ["O", 0.465, 0.4651, 0.9656], ["Si", 0.2472, 0.3907, 0.8889], ["O", 0.3687, 0.3684, 0.8733], ["O", 0.1659, 0.2616, 0.7667], ["O", 0.6841, 0.8271, 0.6227], ["O", 0.5624, 0.5357, 0.7029], ["O", 0.1079, 0.2026, 0.8411], ["N", 0.9481, 0.3369, 0.8255], ["Si", 0.8631, 0.9159, 0.744], ["Si", 0.3559, 0.5227, 0.6352], ["Si", 0.549, 0.7746, 0.94], ["N", 0.2129, 0.4314, 0.8057], ["Si", 0.462, 0.6087, 0.6987], ["O", 0.6085, 0.6894, 0.9203], ["B", 0.6775, 0.9232, 0.6997], ["O", 0.7738, 0.3856, 0.8638], ["N", 0.4403, 0.5458, 0.7679], ["B", 0.021, 0.9957, 0.6493], ["Si", 0.8128, 0.2691, 0.8518], ["O", 0.28, 0.7251, 0.6949], ["N", 0.8826, 0.7273, 0.9064], ["Si", 0.1843, 0.8897, 0.6595], ["O", 0.6372, 0.3263, 0.6204], ["B", 0.9724, 0.859, 0.8889], ["B", 0.6459, 0.2616, 0.7321], ["Si", 0.3806, 0.0212, 0.756], ["Si", 0.6763, 0.3598, 0.6771], ["N", 0.0536, 0.5244, 0.7135], ["B", 0.9358, 0.3167, 0.9518], ["O", 0.8941, 0.9504, 0.6634], ["O", 0.7977, 0.6174, 0.9655], ["Si", 0.1136, 0.3564, 0.8358], ["O", 0.1916, 0.4626, 0.8638], ["N", 0.2632, 0.1111, 0.878], ["O", 0.6695, 0.4753, 0.9251], ["O", 0.3336, 0.9507, 0.6778], ["B", 0.6581, 0.4141, 0.8579], ["O", 0.1861, 0.3585, 0.9661], ["Si", 0.094, 0.1096, 0.871], ["Si", 0.9621, 0.6049, 0.6957], ["O", 0.1396, 0.0129, 0.663]]}, "structure_after_r2scan": {"lattice_angstrom": [[9.228, 5.328, 0.0], [-9.228, 5.328, 0.0], [0.0, 0.0, 46.569]], "sites_fractional": [["Si", 0.993, 0.4993, 0.5902], ["Si", 0.1668, 0.8356, 0.5909], ["Si", 0.0033, 0.0035, 0.5871], ["Si", 0.1702, 0.3387, 0.5893], ["Si", 0.3343, 0.6675, 0.5859], ["Si", 0.3383, 0.1705, 0.5873], ["Si", 0.4994, 0.5005, 0.5858], ["Si", 0.669, 0.8303, 0.5871], ["Si", 0.4962, 0.9934, 0.5889], ["Si", 0.6607, 0.33, 0.5858], ["Si", 0.8327, 0.6604, 0.5891], ["Si", 0.8251, 0.1594, 0.5927], ["C", 0.1635, 0.6668, 0.5766], ["C", 0.3314, 0.9992, 0.5755], ["C", 0.1701, 0.1713, 0.5752], ["C", 0.3321, 0.5007, 0.5732], ["C", 0.5027, 0.8322, 0.5735], ["C", 0.499, 0.3351, 0.5726], ["C", 0.6695, 0.6649, 0.5747], ["C", 0.8342, 0.0012, 0.5753], ["C", 0.6643, 0.1629, 0.5759], ["C", 0.8307, 0.4964, 0.5742], ["C", 0.9993, 0.832, 0.5764], ["C", 0.9962, 0.3311, 0.5786], ["Si", 0.1655, 0.6668, 0.535], ["Si", 0.3326, 0.9994, 0.5348], ["Si", 0.1678, 0.1682, 0.5345], ["Si", 0.3328, 0.4999, 0.5335], ["Si", 0.5009, 0.8334, 0.5338], ["Si", 0.4996, 0.3336, 0.5333], ["Si", 0.6676, 0.6663, 0.5342], ["Si", 0.8332, 0.0009, 0.5347], ["Si", 0.6666, 0.1652, 0.5349], ["Si", 0.833, 0.4994, 0.5342], ["Si", 0.9999, 0.8326, 0.535], ["Si", 0.9985, 0.3324, 0.5358], ["C", 0.1667, 0.5, 0.521], ["C", 0.3333, 0.8333, 0.521], ["C", 0.1667, 1.0, 0.521], ["C", 0.3333, 0.3333, 0.521], ["C", 0.5, 0.6667, 0.521], ["C", 0.5, 0.1667, 0.521], ["C", 0.6667, 0.5, 0.521], ["C", 0.8333, 0.8333, 0.521], ["C", 0.6667, 1.0, 0.521], ["C", 0.8333, 0.3333, 0.521], ["C", 0.0, 0.6667, 0.521], ["C", 0.0, 0.1667, 0.521], ["Si", 0.1667, 0.5, 0.4803], ["Si", 0.3333, 0.8333, 0.4803], ["Si", 0.1667, 1.0, 0.4803], ["Si", 0.3333, 0.3333, 0.4803], ["Si", 0.5, 0.6667, 0.4803], ["Si", 0.5, 0.1667, 0.4803], ["Si", 0.6667, 0.5, 0.4803], ["Si", 0.8333, 0.8333, 0.4803], ["Si", 0.6667, 1.0, 0.4803], ["Si", 0.8333, 0.3333, 0.4803], ["Si", 0.0, 0.6667, 0.4803], ["Si", 0.0, 0.1667, 0.4803], ["C", 0.1667, 0.6667, 0.4668], ["C", 0.3333, 0.0, 0.4668], ["C", 0.1667, 0.1667, 0.4668], ["C", 0.3333, 0.5, 0.4668], ["C", 0.5, 0.8333, 0.4668], ["C", 0.5, 0.3333, 0.4668], ["C", 0.6667, 0.6667, 0.4668], ["C", 0.8333, 0.0, 0.4668], ["C", 0.6667, 0.1667, 0.4668], ["C", 0.8333, 0.5, 0.4668], ["C", 0.0, 0.8333, 0.4668], ["C", 0.0, 0.3333, 0.4668], ["Si", 0.1667, 0.6667, 0.4263], ["Si", 0.3333, 0.0, 0.4263], ["Si", 0.1667, 0.1667, 0.4263], ["Si", 0.3333, 0.5, 0.4263], ["Si", 0.5, 0.8333, 0.4263], ["Si", 0.5, 0.3333, 0.4263], ["Si", 0.6667, 0.6667, 0.4263], ["Si", 0.8333, 0.0, 0.4263], ["Si", 0.6667, 0.1667, 0.4263], ["Si", 0.8333, 0.5, 0.4263], ["Si", 0.0, 0.8333, 0.4263], ["Si", 0.0, 0.3333, 0.4263], ["C", 1.0, 0.5, 0.4129], ["C", 0.1667, 0.8333, 0.4129], ["C", 0.0, 0.0, 0.4129], ["C", 0.1667, 0.3333, 0.4129], ["C", 0.3333, 0.6667, 0.4129], ["C", 0.3333, 0.1667, 0.4129], ["C", 0.5, 0.5, 0.4129], ["C", 0.6667, 0.8333, 0.4129], ["C", 0.5, 1.0, 0.4129], ["C", 0.6667, 0.3333, 0.4129], ["C", 0.8333, 0.6667, 0.4129], ["C", 0.8333, 0.1667, 0.4129], ["Si", 1.0, 0.5, 0.3722], ["Si", 0.1667, 0.8333, 0.3722], ["Si", 0.0, 0.0, 0.3722], ["Si", 0.1667, 0.3333, 0.3722], ["Si", 0.3333, 0.6667, 0.3722], ["Si", 0.3333, 0.1667, 0.3722], ["Si", 0.5, 0.5, 0.3722], ["Si", 0.6667, 0.8333, 0.3722], ["Si", 0.5, 1.0, 0.3722], ["Si", 0.6667, 0.3333, 0.3722], ["Si", 0.8333, 0.6667, 0.3722], ["Si", 0.8333, 0.1667, 0.3722], ["C", 0.1667, 0.6667, 0.3587], ["C", 0.3333, 0.0, 0.3587], ["C", 0.1667, 0.1667, 0.3587], ["C", 0.3333, 0.5, 0.3587], ["C", 0.5, 0.8333, 0.3587], ["C", 0.5, 0.3333, 0.3587], ["C", 0.6667, 0.6667, 0.3587], ["C", 0.8333, 0.0, 0.3587], ["C", 0.6667, 0.1667, 0.3587], ["C", 0.8333, 0.5, 0.3587], ["C", 0.0, 0.8333, 0.3587], ["C", 0.0, 0.3333, 0.3587], ["H", 0.1667, 0.6667, 0.3357], ["H", 0.3333, 0.0, 0.3357], ["H", 0.1667, 0.1667, 0.3357], ["H", 0.3333, 0.5, 0.3357], ["H", 0.5, 0.8333, 0.3357], ["H", 0.5, 0.3333, 0.3357], ["H", 0.6667, 0.6667, 0.3357], ["H", 0.8333, 0.0, 0.3357], ["H", 0.6667, 0.1667, 0.3357], ["H", 0.8333, 0.5, 0.3357], ["H", 0.0, 0.8333, 0.3357], ["H", 0.0, 0.3333, 0.3357], ["Si", 0.999, 0.4983, 0.9991], ["Si", 0.1715, 0.8349, 0.9993], ["Si", 0.9999, 0.9995, 0.0047], ["Si", 0.1685, 0.3391, 0.001], ["Si", 0.3445, 0.6708, 0.9979], ["Si", 0.3353, 0.1633, 0.9995], ["Si", 0.4935, 0.4939, 0.0002], ["Si", 0.6657, 0.8361, 0.9993], ["Si", 0.4989, 0.0016, 0.0012], ["Si", 0.6686, 0.3357, 0.0008], ["Si", 0.8245, 0.6554, 0.9996], ["Si", 0.838, 0.1712, 0.0002], ["C", 0.1703, 0.6669, 0.0112], ["C", 0.3322, 0.9996, 0.0151], ["C", 0.1688, 0.1685, 0.0123], ["C", 0.3341, 0.502, 0.0146], ["C", 0.5022, 0.8367, 0.0137], ["C", 0.4989, 0.331, 0.0136], ["C", 0.6632, 0.6662, 0.0124], ["C", 0.8333, 0.0009, 0.0131], ["C", 0.6688, 0.1678, 0.0129], ["C", 0.8351, 0.4997, 0.0148], ["C", 0.9973, 0.8282, 0.0113], ["C", 0.0017, 0.3345, 0.0145], ["Si", 0.1679, 0.6665, 0.0529], ["Si", 0.3334, 0.9998, 0.0545], ["Si", 0.1672, 0.1671, 0.0541], ["Si", 0.3334, 0.501, 0.0543], ["Si", 0.4995, 0.833, 0.0539], ["Si", 0.4996, 0.3326, 0.054], ["Si", 0.6651, 0.666, 0.0534], ["Si", 0.8331, 0.0002, 0.0543], ["Si", 0.6672, 0.1672, 0.0538], ["Si", 0.8337, 0.4998, 0.0543], ["Si", 0.9993, 0.8319, 0.0538], ["Si", 0.0003, 0.3341, 0.0542], ["C", 0.1667, 0.5, 0.0675], ["C", 0.3333, 0.8333, 0.0675], ["C", 0.1667, 1.0, 0.0675], ["C", 0.3333, 0.3333, 0.0675], ["C", 0.5, 0.6667, 0.0675], ["C", 0.5, 0.1667, 0.0675], ["C", 0.6667, 0.5, 0.0675], ["C", 0.8333, 0.8333, 0.0675], ["C", 0.6667, 1.0, 0.0675], ["C", 0.8333, 0.3333, 0.0675], ["C", 0.0, 0.6667, 0.0675], ["C", 0.0, 0.1667, 0.0675], ["Si", 0.1667, 0.5, 0.1081], ["Si", 0.3333, 0.8333, 0.1081], ["Si", 0.1667, 1.0, 0.1081], ["Si", 0.3333, 0.3333, 0.1081], ["Si", 0.5, 0.6667, 0.1081], ["Si", 0.5, 0.1667, 0.1081], ["Si", 0.6667, 0.5, 0.1081], ["Si", 0.8333, 0.8333, 0.1081], ["Si", 0.6667, 1.0, 0.1081], ["Si", 0.8333, 0.3333, 0.1081], ["Si", 0.0, 0.6667, 0.1081], ["Si", 0.0, 0.1667, 0.1081], ["C", 0.1667, 0.6667, 0.1217], ["C", 0.3333, 0.0, 0.1217], ["C", 0.1667, 0.1667, 0.1217], ["C", 0.3333, 0.5, 0.1217], ["C", 0.5, 0.8333, 0.1217], ["C", 0.5, 0.3333, 0.1217], ["C", 0.6667, 0.6667, 0.1217], ["C", 0.8333, 0.0, 0.1217], ["C", 0.6667, 0.1667, 0.1217], ["C", 0.8333, 0.5, 0.1217], ["C", 0.0, 0.8333, 0.1217], ["C", 0.0, 0.3333, 0.1217], ["Si", 0.1667, 0.6667, 0.1622], ["Si", 0.3333, 0.0, 0.1622], ["Si", 0.1667, 0.1667, 0.1622], ["Si", 0.3333, 0.5, 0.1622], ["Si", 0.5, 0.8333, 0.1622], ["Si", 0.5, 0.3333, 0.1622], ["Si", 0.6667, 0.6667, 0.1622], ["Si", 0.8333, 0.0, 0.1622], ["Si", 0.6667, 0.1667, 0.1622], ["Si", 0.8333, 0.5, 0.1622], ["Si", 0.0, 0.8333, 0.1622], ["Si", 0.0, 0.3333, 0.1622], ["C", 1.0, 0.5, 0.1756], ["C", 0.1667, 0.8333, 0.1756], ["C", 0.0, 0.0, 0.1756], ["C", 0.1667, 0.3333, 0.1756], ["C", 0.3333, 0.6667, 0.1756], ["C", 0.3333, 0.1667, 0.1756], ["C", 0.5, 0.5, 0.1756], ["C", 0.6667, 0.8333, 0.1756], ["C", 0.5, 1.0, 0.1756], ["C", 0.6667, 0.3333, 0.1756], ["C", 0.8333, 0.6667, 0.1756], ["C", 0.8333, 0.1667, 0.1756], ["Si", 1.0, 0.5, 0.2163], ["Si", 0.1667, 0.8333, 0.2163], ["Si", 0.0, 0.0, 0.2163], ["Si", 0.1667, 0.3333, 0.2163], ["Si", 0.3333, 0.6667, 0.2163], ["Si", 0.3333, 0.1667, 0.2163], ["Si", 0.5, 0.5, 0.2163], ["Si", 0.6667, 0.8333, 0.2163], ["Si", 0.5, 1.0, 0.2163], ["Si", 0.6667, 0.3333, 0.2163], ["Si", 0.8333, 0.6667, 0.2163], ["Si", 0.8333, 0.1667, 0.2163], ["C", 0.1667, 0.6667, 0.2298], ["C", 0.3333, 0.0, 0.2298], ["C", 0.1667, 0.1667, 0.2298], ["C", 0.3333, 0.5, 0.2298], ["C", 0.5, 0.8333, 0.2298], ["C", 0.5, 0.3333, 0.2298], ["C", 0.6667, 0.6667, 0.2298], ["C", 0.8333, 0.0, 0.2298], ["C", 0.6667, 0.1667, 0.2298], ["C", 0.8333, 0.5, 0.2298], ["C", 0.0, 0.8333, 0.2298], ["C", 0.0, 0.3333, 0.2298], ["H", 0.1667, 0.6667, 0.2528], ["H", 0.3333, 0.0, 0.2528], ["H", 0.1667, 0.1667, 0.2528], ["H", 0.3333, 0.5, 0.2528], ["H", 0.5, 0.8333, 0.2528], ["H", 0.5, 0.3333, 0.2528], ["H", 0.6667, 0.6667, 0.2528], ["H", 0.8333, 0.0, 0.2528], ["H", 0.6667, 0.1667, 0.2528], ["H", 0.8333, 0.5, 0.2528], ["H", 0.0, 0.8333, 0.2528], ["H", 0.0, 0.3333, 0.2528], ["N", 0.9624, 0.3529, 0.9223], ["O", 0.5721, 0.7727, 0.7025], ["O", 0.4079, 0.3422, 0.7369], ["O", 0.7796, 0.2793, 0.7321], ["O", 0.7756, 0.3584, 0.7914], ["N", 0.4741, 0.9546, 0.6245], ["Si", 0.9527, 0.3567, 0.7348], ["N", 0.9805, 0.4636, 0.9636], ["N", 0.1045, 0.8677, 0.899], ["O", 0.8363, 0.6366, 0.6245], ["B", 0.3816, 0.2506, 0.8724], ["O", 0.7802, 0.7408, 0.738], ["O", 0.9581, 0.9625, 0.7712], ["N", 0.7967, 0.1195, 0.6299], ["B", 0.0075, 0.7278, 0.9111], ["Si", 0.7645, 0.9561, 0.6447], ["B", 0.818, 0.6396, 0.7471], ["N", 0.7879, 0.988, 0.7211], ["B", 0.2417, 0.9923, 0.8958], ["N", 0.3532, 0.671, 0.6237], ["O", 0.272, 0.6208, 0.7666], ["O", 0.6695, 0.3528, 0.9661], ["B", 0.1118, 0.3357, 0.7812], ["O", 0.1629, 0.8347, 0.6267], ["N", 0.36, 0.9953, 0.9151], ["B", 0.969, 0.2634, 0.8993], ["O", 0.5658, 0.6501, 0.8309], ["B", 0.6294, 0.5782, 0.8439], ["N", 0.937, 0.9473, 0.8737], ["O", 0.3302, 0.8962, 0.7285], ["O", 0.6693, 0.8604, 0.9648], ["O", 0.4946, 0.9837, 0.8757], ["B", 0.5911, 0.9947, 0.8556], ["O", 0.4858, 0.5033, 0.6208], ["O", 0.0561, 0.7457, 0.6803], ["O", 0.9636, 0.5045, 0.6253], ["O", 0.3816, 0.5393, 0.6686], ["Si", 0.6947, 0.4536, 0.7953], ["O", 0.5347, 0.1396, 0.748], ["N", 0.3098, 0.5448, 0.7202], ["O", 0.8607, 0.1857, 0.9653], ["B", 0.9978, 0.4967, 0.9323], ["Si", 0.3403, 0.5763, 0.7949], ["O", 0.2439, 0.0525, 0.7568], ["O", 0.518, 0.3205, 0.6618], ["B", 0.7076, 0.4811, 0.952], ["O", 0.3303, 0.1379, 0.9646], ["O", 0.2035, 0.3763, 0.6242], ["B", 0.4184, 0.817, 0.6296], ["Si", 0.3325, 0.49, 0.9508], ["B", 0.5172, 0.3933, 0.7172], ["O", 0.4792, 0.0021, 0.9666], ["N", 0.4178, 0.7372, 0.8138], ["O", 0.88, 0.6001, 0.7264], ["N", 0.6449, 0.5495, 0.8728], ["B", 0.3958, 0.8411, 0.8002], ["Si", 0.3393, 0.9988, 0.9507], ["O", 0.9942, 0.2499, 0.7158], ["O", 0.5126, 0.275, 0.8643], ["O", 0.5403, 0.3764, 0.778], ["N", 0.6639, 0.4829, 0.8285], ["Si", 0.1169, 0.0878, 0.7579], ["B", 0.4586, 0.4175, 0.7629], ["B", 0.3396, 0.5659, 0.7498], ["B", 0.5029, 0.2789, 0.6343], ["B", 0.46, 0.9534, 0.9039], ["B", 0.8994, 0.3519, 0.7966], ["O", 0.7938, 0.5959, 0.7744], ["O", 0.5202, 0.8862, 0.9196], ["B", 0.314, 0.8528, 0.701], ["O", 0.8697, 0.2153, 0.8778], ["N", 0.3856, 0.6648, 0.9616], ["N", 0.9884, 0.3484, 0.7714], ["O", 0.6069, 0.8771, 0.8495], ["O", 0.6944, 0.22, 0.6691], ["B", 0.2074, 0.5879, 0.7097], ["N", 0.6773, 0.9845, 0.6722], ["O", 0.0212, 0.0255, 0.6214], ["N", 0.0866, 0.2326, 0.8982], ["N", 0.3752, 0.9327, 0.7865], ["N", 0.6089, 0.3338, 0.7121], ["B", 0.7191, 0.1215, 0.6573], ["B", 0.5364, 0.7593, 0.8333], ["B", 0.9345, 0.1085, 0.7172], ["O", 0.6686, 0.1194, 0.8405], ["O", 0.0351, 0.62, 0.9187], ["O", 0.193, 0.8575, 0.9646], ["B", 0.8761, 0.5482, 0.6393], ["O", 0.3698, 0.1934, 0.622], ["Si", 0.6913, 0.6166, 0.9059], ["O", 0.3094, 0.4914, 0.917], ["O", 0.0273, 0.0469, 0.7245], ["N", 0.8306, 0.5054, 0.6696], ["O", 0.4615, 0.4662, 0.9654], ["Si", 0.237, 0.3908, 0.889], ["O", 0.3582, 0.3681, 0.8736], ["O", 0.1512, 0.2445, 0.7675], ["O", 0.6826, 0.8234, 0.6224], ["O", 0.555, 0.5229, 0.704], ["O", 0.0926, 0.1972, 0.8419], ["N", 0.9361, 0.336, 0.8258], ["Si", 0.862, 0.9083, 0.7417], ["Si", 0.3541, 0.5174, 0.6355], ["Si", 0.544, 0.7788, 0.94], ["N", 0.1997, 0.4182, 0.8059], ["Si", 0.4591, 0.5998, 0.6991], ["O", 0.5985, 0.6883, 0.9208], ["B", 0.6728, 0.916, 0.6993], ["O", 0.7672, 0.3884, 0.8653], ["N", 0.4298, 0.5333, 0.7686], ["B", 0.0177, 0.9917, 0.6494], ["Si", 0.8027, 0.2706, 0.8527], ["O", 0.2746, 0.7138, 0.6935], ["N", 0.8723, 0.7284, 0.908], ["Si", 0.1747, 0.8796, 0.6607], ["O", 0.6343, 0.3247, 0.6204], ["B", 0.9628, 0.8599, 0.8911], ["B", 0.6376, 0.2477, 0.732], ["Si", 0.3735, 0.0081, 0.7557], ["Si", 0.6691, 0.3522, 0.6776], ["N", 0.052, 0.5147, 0.7131], ["B", 0.9313, 0.3172, 0.9518], ["O", 0.8889, 0.942, 0.6629], ["O", 0.794, 0.6157, 0.9655], ["Si", 0.1, 0.3513, 0.8364], ["O", 0.1803, 0.4611, 0.8638], ["N", 0.2526, 0.1111, 0.8788], ["O", 0.66, 0.4743, 0.9254], ["O", 0.3263, 0.9399, 0.6778], ["B", 0.6478, 0.4117, 0.8593], ["O", 0.185, 0.3608, 0.966], ["Si", 0.0832, 0.1081, 0.8722], ["Si", 0.9558, 0.5923, 0.6968], ["O", 0.1349, 0.0065, 0.6633]]}, "definitions": "The barrier for holes is the channel's valence edge less the insulator's, and that for electrons is the insulator's conduction edge less the channel's. By our own rule, the glass's valence edge passes over one filled level for every 20 anions, which in oxides usually puts it 0.2 to 0.7 eV under the highest, and with nitrogen can put it further. Its conduction edge passes over up to as many empty levels that are spread over fewer than ten atoms.", "run_times": ["r²SCAN and HSE06 on the channel's crystal (8 atoms): 8 s on 16 vCPUs (Intel Xeon).", "melt, quench and vibrations of the glass with PET-MAD, 6 runs (129 atoms): 2,618 to 5,615 s each on 4 vCPUs (AMD EPYC).", "r²SCAN relaxation of the glass in the DFT code, 6 runs (129 atoms): 189 to 441 s each on 16 vCPUs (AMD EPYC, Intel Xeon).", "levels of the glass in the DFT code, once with HSE06 and twice with dielectric-dependent PBE0, 6 runs (129 atoms): 208 to 407 s each on 16 vCPUs (AMD EPYC).", "melt and quench of the insulator on the channel with PET-MAD, 10 runs (302 atoms): 709 to 1,896 s each on 16 vCPUs (AMD EPYC, Intel Xeon).", "r²SCAN relaxation of the stack in the DFT code, 10 runs (398 atoms): 198 to 577 s each on 16 vCPUs (AMD EPYC, Intel Xeon)."]}